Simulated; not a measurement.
{"formula": "Tl2AgUS4", "space_group": "P2/m", "property": "band gap", "method": {"name": "HSE06, without phonons or spin–orbit coupling", "program": "dft", "known_error": "We have no test on such magnets, and in our tests on four magnetic dioxides of actinides HSE06 missed the measured gap by 0.3 eV on average."}, "notes": ["The least direct gap is taken within one spin.", "Spin–orbit coupling, which is left out, may narrow or close this gap.", "In our tests on 202 insulators with thallium, it took 0.15 eV off the gap in the median, and up to 1.0.", "HSE06 with spin–orbit coupling isn't set up here for magnets.", "Coordinates of k are in the reciprocal axes of the conventional cell.", "The remaining notes are on the crystal's structure and ground state.", "A partly filled 5f shell has several states in r²SCAN, and a calculation can end in one that is up to 0.1 eV per atom above the lowest, with another gap and another ranking of the magnetic orders.", "The ground state's moments on uranium are the spins alone, without the orbital moments that spin–orbit coupling brings. The real moments on uranium, and their order, may be quite different, or they may vanish.", "r²SCAN puts the filled 5f levels of uranium too high and the empty ones too low, so the real gap may be much wider than r²SCAN's.", "r²SCAN+rVV10 can choose the wrong magnetic order, or give one to a crystal that really has none."], "caution": "The crystal's structure or ground state is in some doubt; see the notes after the results.", "values": {"band_gap_eV": 0.84, "gap_type": "indirect", "valence_top_at": "Γ", "conduction_bottom_at": "zone-boundary point k = (0, 0.5, 0)", "least_direct_gap_eV": 0.89, "least_direct_gap_at": "zone-boundary point k = (0.5, 0.5, −0.5)", "band_gap_with_spin_orbit_eV": null}, "structure": {"cell": {"a": 6.39, "b": 4.068, "c": 7.823, "beta": 107.14}, "sites": [["Tl", "1a", 0, 0, 0], ["Tl", "1e", 0.5, 0.5, 0], ["Ag", "1f", 0, 0.5, 0.5], ["U", "1g", 0.5, 0, 0.5], ["S", "2m", 0.2576, 0, 0.7058], ["S", "2n", 0.2743, 0.5, 0.302]], "relaxed_in": "r²SCAN+rVV10", "starting_structure": "a calculated one from the Alexandria database"}, "ground_state": {"method": "r²SCAN+rVV10", "program": "dft", "energy_above_hull_meV_per_atom": 18, "band_gap_eV": 0.05, "band_gap_with_spin_orbit_eV": 0.0, "magnetic_order": "ferromagnetic", "kind_of_order_is_decided_in_this_method": false}, "notes_on_the_results": {"notes": ["Both edges belong to the majority spin.", "The remaining notes are on the crystal's structure and ground state.", "The magnetic order is undecided, since the states that were compared may fill their orbitals differently."]}, "run_times": {"this_property": ["HSE06 single point with band energies, 3 runs (8 atoms, 50 k-points, spin-polarised): from 3.5 min (bands at 8 k-points) to 7.3 min (bands at 7 k-points) on 16 vCPUs, summing to 16 min.", "PBEsol+U single point, 2 runs (8 atoms, 12 k-points, spin-polarised): 8 to 21 s each on 4 vCPUs (Intel Xeon).", "PBEsol+U search for the lowest filling of the orbitals (8 atoms, 12 k-points, spin-polarised, light settings): 11 s on 4 vCPUs (Intel Xeon).", "Together these used 4.2 vCPU-hours."]}}